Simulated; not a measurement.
{"formula": "AuIn5S8", "space_group": "F-43m", "property": "phonon spectrum", "method": {"name": "harmonic phonons by finite displacements in r²SCAN", "program": "The DFT code for the forces and phonopy 4.13 for the interpolation, with our own scripts for the force constants and sums", "known_error": "In our tests of r²SCAN on insulators without moments, the highest optical frequency at Γ, without any longitudinal shift, was typically 1.3% from the measured one (91 crystals) and the entropy at 298 K 1.2% (62), with nine in ten within about 6 and 4%, but one soft polar mode was 30% too low."}, "notes": ["The force constants are from frozen waves at 3 distinct wavevectors, on a superlattice that is at least 15 Å across. The softest waves were calculated again with more k-points.", "The sums over the modes are given whether or not the crystal survives to each temperature, and leave out anharmonicity and thermal expansion.", "An instability between the calculated wavevectors could be missed, as could a weak one to a uniform strain.", "The Debye temperature is that of a Debye spectrum with the same mean frequency, and can lie far from the usual one, which rests on the sound waves.", "The dispersion's lines are in the reciprocal axes of the conventional cell, and run from Γ up to the wave that doubles the primitive cell. A point with * is interpolated, which is least sure for the lowest branches, and can make a real mode imaginary. Without the LO–TO splitting, its longitudinal modes may be too low at ζ = 0, and any interpolated point is less sure.", "The values leave out spin–orbit coupling.", "The remaining notes are on the crystal's structure and ground state.", "The ground state's two gaps alone don't show whether spin–orbit coupling has inverted the bands."], "caution": "Some of these results are doubtful; see the notes after them.", "values": {"has_imaginary_modes": false, "highest_frequency_cm-1": 367, "optical_frequencies_at_gamma_cm-1": [38, 38, 38, 48, 48, 48, 80, 80, 86, 86, 86, 155, 155, 155, 177, 177, 177, 184, 187, 187, 208, 208, 208, 232, 232, 232, 247, 247, 247, 279, 279, 285, 285, 285, 312, 312, 312, 342, 367], "frequencies_at_zone_boundary_cm-1": {"L": [21, 21, 38, 47, 48, 48, 62, 62, 74, 74, 94, 107, 107, 119, 129, 139, 139, 166, 184, 184, 192, 209, 209, 214, 214, 223, 234, 234, 252, 257, 257, 266, 266, 268, 282, 282, 309, 310, 310, 336, 344, 355], "X": [23, 23, 38, 56, 56, 61, 73, 73, 77, 83, 102, 106, 109, 109, 126, 126, 144, 148, 181, 185, 205, 205, 218, 218, 225, 225, 234, 247, 252, 259, 265, 266, 266, 271, 276, 276, 309, 309, 309, 340, 343, 346]}, "dispersion_cm-1": {"(ζ, 0, 0)": {"ζ = 0": [0, 0, 0, 38, 38, 38, 48, 48, 48, 80, 80, 86, 86, 86, 155, 155, 155, 177, 177, 177, 184, 187, 187, 208, 208, 208, 232, 232, 232, 247, 247, 247, 279, 279, 285, 285, 285, 312, 312, 312, 342, 367], "ζ = 1/2*": [22, 22, 35, 45, 45, 57, 60, 60, 69, 78, 79, 94, 94, 100, 145, 145, 150, 170, 179, 186, 192, 192, 207, 213, 213, 229, 229, 230, 241, 252, 252, 257, 273, 274, 282, 282, 297, 313, 313, 320, 345, 361], "ζ = 1": [23, 23, 38, 56, 56, 61, 73, 73, 77, 83, 102, 106, 109, 109, 126, 126, 144, 148, 181, 185, 205, 205, 218, 218, 225, 225, 234, 247, 252, 259, 265, 266, 266, 271, 276, 276, 309, 309, 309, 340, 343, 346]}, "(ζ, ζ, 0)": {"ζ = 0": [0, 0, 0, 38, 38, 38, 48, 48, 48, 80, 80, 86, 86, 86, 155, 155, 155, 177, 177, 177, 184, 187, 187, 208, 208, 208, 232, 232, 232, 247, 247, 247, 279, 279, 285, 285, 285, 312, 312, 312, 342, 367], "ζ = 1/2*": [19, 29, 35, 40, 54, 59, 64, 67, 74, 78, 93, 97, 105, 107, 136, 138, 146, 162, 185, 191, 194, 199, 207, 212, 219, 226, 234, 241, 244, 254, 259, 266, 267, 270, 280, 282, 303, 309, 315, 330, 345, 356], "ζ = 1": [23, 23, 38, 56, 56, 61, 73, 73, 77, 83, 102, 106, 109, 109, 126, 126, 144, 148, 181, 185, 205, 205, 218, 218, 225, 225, 234, 247, 252, 259, 265, 266, 266, 271, 276, 276, 309, 309, 309, 340, 343, 346]}, "(ζ, ζ, ζ)": {"ζ = 0": [0, 0, 0, 38, 38, 38, 48, 48, 48, 80, 80, 86, 86, 86, 155, 155, 155, 177, 177, 177, 184, 187, 187, 208, 208, 208, 232, 232, 232, 247, 247, 247, 279, 279, 285, 285, 285, 312, 312, 312, 342, 367], "ζ = 1/4*": [18, 18, 35, 39, 39, 48, 58, 58, 72, 76, 76, 91, 97, 97, 149, 149, 151, 174, 182, 182, 184, 198, 198, 209, 209, 228, 232, 234, 234, 249, 249, 256, 274, 274, 283, 283, 296, 312, 312, 322, 344, 363], "ζ = 1/2": [21, 21, 38, 47, 48, 48, 62, 62, 74, 74, 94, 107, 107, 119, 129, 139, 139, 166, 184, 184, 192, 209, 209, 214, 214, 223, 234, 234, 252, 257, 257, 266, 266, 268, 282, 282, 309, 310, 310, 336, 344, 355]}}, "density_of_states": {"bin_width_cm-1": 20, "percent_of_modes": [1, 7, 7, 9, 4, 5, 4, 5, 1, 8, 8, 7, 8, 10, 4, 7, 2, 4, 0]}, "mean_frequency_cm-1": 183, "mean_frequency_by_element_cm-1": {"Au": 40, "In": 116, "S": 243}, "debye_temperature_of_the_mean_frequency_K": 351, "widest_gap_cm-1": 0, "zero_point_energy_meV_per_atom": 34.0, "vibrational_free_energy_meV_per_atom": {"50 K": 33, "100 K": 28, "200 K": 8, "298 K": -23, "600 K": -160, "1000 K": -400}, "vibrational_entropy_J_per_K_mol_atoms": {"50 K": 5.5, "100 K": 13.0, "200 K": 25.6, "298 K": 34.4, "600 K": 51.1, "1000 K": 63.7}, "isochoric_heat_capacity_J_per_K_mol_atoms": {"50 K": 7.5, "100 K": 14.6, "200 K": 21.1, "298 K": 23.0, "600 K": 24.4, "1000 K": 24.8}, "isochoric_specific_heat_at_298_K_J_per_g_K": 0.314, "mean_on_site_force_constant_N_per_m": {"Au": 31, "In": 122, "S": 120}, "rms_displacement_along_one_axis_at_298_K_Å": {"Au": 0.21, "In": 0.117, "S": 0.107}, "rms_displacement_along_one_axis_at_0_K_Å": {"Au": 0.053, "In": 0.042, "S": 0.052}}, "structure": {"cell": {"a": 10.857}, "sites": [["Au", "4a", 0, 0, 0], ["In", "4c", 0.25, 0.25, 0.25], ["In", "16e", 0.6305, 0.6305, 0.6305], ["S", "16e", 0.3838, 0.3838, 0.3838], ["S", "16e", 0.8684, 0.8684, 0.8684]], "relaxed_in": "r²SCAN", "starting_structure": "a calculated one from the Alexandria database"}, "ground_state": {"method": "r²SCAN", "program": "dft", "energy_above_hull_meV_per_atom": 22, "magnetic_order": "none"}, "notes_on_the_results": {"notes": ["With so small a gap the electrons are smeared by 0.15 eV, as a metal's are, which can put some of them across it.", "The band gap in r²SCAN is too small for Born charges, so the LO–TO splitting is left out near Γ, and the top of each band of modes may be too low. So may the highest frequency, and any gap between the bands may be too wide or not be real.", "The zone's boundary is listed only where a wave doubles the cell. The softest mode there has 71% of its kinetic energy on Au and 22% on In, and moves the atoms mostly across the wavevector. Au moves furthest.", "The spectrum has no gap wider than 6 cm⁻¹.", "The remaining notes are on the crystal's structure and ground state.", "In r²SCAN, a gap as narrow as this crystal's is often half the real one, or less."]}, "run_times": {"this_property": ["r²SCAN single point, 2 runs (14 atoms): 16 s (128 k-points) and 26 s (8×8×8 k-mesh) on 4 vCPUs (AMD EPYC).", "r²SCAN single point, 35 runs: from 9 s (14 atoms, 128 k-points) to 2.2 min (28 atoms, 256 k-points) on 16 vCPUs, summing to 34 min.", "phonopy, phonon spectrum and thermal properties from given force constants (14 atoms): 1 s on 4 vCPUs (AMD EPYC).", "phonopy, phonon density of states from given force constants (14 atoms): 1 s on 4 vCPUs (AMD EPYC).", "phonopy, phonon dispersion from given force constants (14 atoms): 1 s on 4 vCPUs (AMD EPYC).", "Together these used 9.0 vCPU-hours."]}}